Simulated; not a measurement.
{"formula": "K3Bi2(PO4)3", "space_group": "C2/c", "property": "refractive index and optical absorption", "method": {"name": "r²SCAN with spin–orbit coupling, by independent particles, with the shift that would give HSE06's gap without the coupling, and without excitons, local fields or phonons", "program": "dft", "known_error": "In our tests it missed 15 measured gaps of compounds of Tl, Pb or Bi by 0.4 eV on average, mostly too low, and eight refractive indices were 4% too high."}, "notes": ["Each transition is smeared by 0.1 eV, which limits how well an onset is placed.", "The remaining notes are on the crystal's structure and ground state.", "With spin–orbit coupling a gap in r²SCAN is usually too narrow, so it needn't be nearer the real one than the gap without."], "caution": "The crystal's structure or ground state is in some doubt; see the notes after the results.", "structure": {"cell": {"a": 13.73, "b": 13.402, "c": 6.809, "beta": 114.71}, "sites": [["K", "4a", 0, 0, 0], ["K", "4e", 0, 0.224, 0.25], ["K", "4e", 0, 0.4833, 0.25], ["Bi", "8f", 0.238, 0.3554, 0.1688], ["P", "4e", 0, 0.7433, 0.25], ["P", "8f", 0.2409, 0.3933, 0.6373], ["O", "8f", 0.0661, 0.3277, 0.9419], ["O", "8f", 0.0702, 0.1901, 0.679], ["O", "8f", 0.1568, 0.0664, 0.3716], ["O", "8f", 0.1733, 0.338, 0.4215], ["O", "8f", 0.1717, 0.4774, 0.6663], ["O", "8f", 0.2313, 0.1814, 0.1707]], "relaxed_in": "r²SCAN", "starting_structure": "a measured one from the Crystallography Open Database"}, "values": {"refractive_index_at_long_wavelengths": 1.82, "electronic_permittivity": 3.3, "refractive_index_at_589_nm": 1.85, "refractive_index_at_589_nm_by_polarisation": {"at 44° from a": 1.84, "at 19° from c": 1.86, "along b": 1.86}, "birefringence_at_long_wavelengths": 0.017, "birefringence_at_589_nm": 0.018, "abbe_number": 30, "onset_of_direct_absorption_at_1_per_μm_eV": 4.55, "onset_above_band_gap_eV": 0.01, "onset_of_direct_absorption_at_10_per_μm_eV": 4.79, "direct_absorption_at_589_nm_per_μm": 0, "efficiency_of_an_ideal_solar_cell_0.5_μm_thick_by_direct_absorption_percent": 0.0}, "ground_state": {"method": "r²SCAN", "program": "dft", "energy_above_hull_meV_per_atom": 0, "magnetic_order": "none"}, "notes_on_the_results": {"notes": ["Every transition is moved up by 0.84 eV, which without the coupling would make the least direct gap 5.35 eV, as in HSE06. The coupling narrows r²SCAN's least direct gap by 0.80 eV, to 3.71 eV, which the shift makes 4.55 eV. It narrows r²SCAN's band gap by 0.80 eV, and the same change turns the 5.33 eV in HSE06 into 4.53 eV.", "The polarisations' onsets lie close together: their spread, from where one reaches 1 per μm to where all do, is 0.03 eV.", "Up to 12 eV, the mean ε₂, smoothed by 0.1 eV, has peaks of 2.1 at 5.2 eV, 2.9 at 6.9 eV and 2.9 at 7.5 eV.", "Without the coupling, by the same functional and shift, absorption would reach 1 per μm at 5.35 eV, which is 0.02 eV above its band gap of 5.33 eV; the index at 589 nm would be 1.82; the Abbe number would be 39.5; a film's efficiency would be 0.0%.", "The remaining notes are on the crystal's structure and ground state.", "The ground state's band edges weren't searched for again with spin–orbit coupling, so its gap with that may be too wide.", "Without spin–orbit coupling, a wide gap in r²SCAN of an oxide of Bi is typically within about 10% of the measured edge of absorption."]}, "run_times": {"this_property": ["r²SCAN single point (40 atoms, 18 k-points): 21 s on 4 vCPUs (AMD EPYC).", "HSE06 single point with band energies (40 atoms, 12 k-points, bands at 6 k-points): 44 s on 16 vCPUs (AMD EPYC).", "r²SCAN+SOC single point with band energies (40 atoms, 18 k-points, with a search for the band edges over many further k-points): 43 s on 16 vCPUs (AMD EPYC).", "r²SCAN+SOC single point with independent-particle optics (40 atoms, 36 k-points, 288-point k-mesh for the optics, 530 bands): 12 min on 16 vCPUs (AMD EPYC).", "r²SCAN single point with independent-particle optics, 2 runs (40 atoms, 265 bands): 45 s (32 k-points, 16-point k-mesh for the optics, k·p interpolation between the k-points) and 85 s (36 k-points, 288-point k-mesh for the optics) on 16 vCPUs (AMD EPYC).", "Together these used 4.3 vCPU-hours."]}}